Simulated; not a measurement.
{"material": "amorphous Sb₄₇Se₅₃", "nominal_atomic_percent": {"Sb": 47.0, "Se": 53.0}, "how_its_cells_were_made": "A learned potential (a NEP) cooled 6 melts of about 100 atoms (starting temperature 1200 K) at 0.7 K/ps, under 0.3 GPa, and another, PET-MAD, annealed them. VASP, in r²SCAN+rVV10 without spin, then relaxed each glass's atoms and volume at 0 K. The melts were cooled under a load, which was chosen to bring six trial glasses near their measured densities. So fast a quench leaves more disorder than a real glass has, and the composition may really crystallise or unmix.", "remarks": ["Some of these results are doubtful; see the notes after them."], "cell": "Number 1 of 5. One cell's values scatter about the glass's.", "atoms_in_the_cell": {"Sb": 46, "Se": 52}, "structure": {"method": "A learned potential's quench, last relaxed in r²SCAN+rVV10 by our DFT code.", "cubic_cell_side_angstrom": 14.421, "positions_angstrom": {"Sb": [[12.43, 1.22, 5.46], [8.94, 8.27, 5.53], [4.84, 12.66, 14.32], [8.81, 4.84, 8.24], [8.29, 12.19, 1.01], [12.49, 11.48, 5.47], [1.42, 13.53, 12.93], [12.83, 3.22, 0.79], [5.65, 10.62, 7.75], [9.15, 1.62, 1.3], [6.59, 1.35, 10.04], [2.23, 7.41, 2.18], [3.92, 1.14, 7.96], [5.03, 2.23, 13.98], [5.32, 12.47, 4.54], [12.67, 2.35, 9.44], [10.6, 6.05, 11.43], [0.35, 5.5, 9.11], [0.05, 14.21, 2.38], [1.39, 3.29, 12.39], [4.64, 3.92, 7.37], [2.65, 9.39, 4.41], [8.18, 9.23, 11.61], [14.07, 6.95, 13.81], [9.29, 8.16, 1.43], [3.44, 6.67, 12.11], [2.86, 3.14, 2.42], [9.79, 5.18, 14.06], [1.58, 10.75, 12.08], [12.7, 11.94, 1.89], [8.97, 2.89, 6.12], [2.18, 9.14, 8.49], [6.98, 5.36, 13.39], [0.02, 13.51, 8.64], [6.17, 2.66, 5.27], [5.35, 9.76, 11.09], [9.9, 0.09, 11.63], [13.45, 7.81, 6.51], [9.02, 4.71, 3.85], [0.94, 7.83, 10.8], [5.38, 6.71, 3.51], [12.61, 9.18, 10.72], [8.86, 12.12, 8.7], [1.76, 1.61, 6.06], [14.38, 6.06, 3.47], [9.73, 0.08, 5.45]], "Se": [[5.6, 0.4, 1.27], [1.4, 6.7, 6.86], [10.69, 6.55, 4.62], [8.4, 9.52, 8.96], [8.11, 6.73, 10.88], [7.32, 11.2, 5.84], [12.37, 6.49, 8.46], [7.04, 5.77, 5.28], [14.17, 10.0, 7.83], [6.07, 0.42, 6.64], [0.85, 1.49, 9.32], [10.95, 9.72, 6.6], [10.26, 13.81, 0.41], [7.11, 12.33, 13.1], [0.35, 3.43, 3.17], [3.17, 1.0, 3.95], [6.37, 12.61, 9.34], [11.16, 2.59, 2.75], [9.96, 3.71, 10.23], [6.49, 3.99, 9.28], [9.95, 10.37, 0.22], [12.03, 0.02, 7.84], [3.72, 11.94, 6.48], [12.06, 3.51, 6.42], [0.79, 8.94, 0.61], [12.66, 6.37, 1.58], [3.42, 4.99, 4.18], [13.52, 4.29, 11.51], [10.76, 12.29, 3.67], [10.01, 11.99, 11.04], [8.98, 0.78, 9.18], [3.02, 4.4, 10.69], [6.24, 3.95, 1.18], [13.51, 0.76, 0.19], [7.06, 7.76, 0.08], [4.09, 9.43, 13.27], [0.91, 13.57, 6.19], [2.62, 11.48, 9.79], [13.46, 11.39, 11.64], [12.45, 0.52, 11.34], [1.83, 4.98, 14.31], [13.78, 10.23, 3.59], [7.91, 9.25, 3.31], [4.57, 8.03, 5.57], [1.68, 12.67, 0.95], [7.22, 2.12, 12.51], [4.27, 10.68, 2.85], [8.09, 0.46, 3.51], [11.88, 8.34, 13.1], [10.71, 2.83, 13.48], [3.93, 14.03, 12.31], [4.73, 7.44, 9.95]]}}, "density": {"method": "The volume that VASP's r²SCAN+rVV10 gave after the learned potential's quench.", "known_error": "It was about 4% under the measured density in 32 chalcogenide glasses and films.", "g_per_cm3": 5.38}, "thermal_conductivity": {"method": "Calculated by the harmonic theory of Allen and Feldman, in r²SCAN+rVV10 without spin, by our plane-wave PAW DFT code. That relaxed the cell's atoms again at its volume, to 0.003 eV/Å, and found its force constants by perturbation theory, at 300 eV and Γ. They were interpolated to 4×4×4 wavevectors, with the long-ranged forces of the Born charges. A mode's diffusivity sums its couplings to the others by the heat flux, and we gave that sum's delta function a Gaussian's standard deviation of 0.33 meV, which is four spacings of the lower half of the modes. The modes have Bose–Einstein statistics, and the structure is frozen at every temperature. Anharmonicity, the long free paths of sound waves, any electrons' heat and a film's interfaces are left out.", "known_error": "It usually reads low, and it failed its check on changes. For about 35 chalcogenide glasses and films at room temperature, it gave a median of about 0.75 of the measured value, and 0.6 to 1.15 for eight in ten. Most bulk selenides read about 0.7, as did Ge₂Sb₂Te₅, the best-measured film, while one laboratory's films and two Te-rich glasses mostly read high. It followed the changes among bulk Ge–Ga–Se glasses, but among like tellurides it did worse than assuming none. Other temperatures are unchecked, and many such glasses soften or crystallise below 600 K.", "at_300_k_w_per_m_k": 0.167, "along_x_y_and_z_at_300_k_w_per_m_k": [0.166, 0.18, 0.154], "by_temperature_w_per_m_k": {"100 K": 0.15, "150 K": 0.159, "200 K": 0.164, "250 K": 0.166, "300 K": 0.167, "400 K": 0.168, "500 K": 0.168, "600 K": 0.169}}, "dielectric_response": {"method": "Perturbation theory in r²SCAN+rVV10 by our DFT code, on one shifted k-point, with the ions' part from the harmonic modes at Γ. One soft mode can dominate that part in a cell.", "known_error": "These weren't checked against measurements, and defect levels in a quenched cell's gap can inflate them. In 99 chalcogenide cells the electronic constant was a median 6% above that of a method in VASP, and the static one 9%. In this cell, the program warned that the k-points may be too few for this response.", "electronic_dielectric_constant": 13.0, "static_dielectric_constant": 27.6, "mean_born_charges_e": {"Sb": 2.47, "Se": -2.18}}, "notes_on_the_results": {"remarks": ["1 of the 6 melts ended with crystallites or stacked layers, and is left out."]}, "run_times": ["r²SCAN+rVV10 relaxation, perturbation theory with a field and Allen–Feldman sums in our DFT code (98 atoms): 1,030 s on 16 vCPUs (AMD EPYC)."]}